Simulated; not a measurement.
{"material": "amorphous Sb₂₇Ge₁₇Te₅₀Se₆", "nominal_atomic_percent": {"Ge": 17.0, "Sb": 27.0, "Se": 6.0, "Te": 50.0}, "how_its_cells_were_made": "A learned potential (a NEP) cooled 6 melts of about 100 atoms (starting temperature 1200 K) at 0.7 to 6.3 K/ps, under 0.3 GPa, and another, PET-MAD, annealed them. VASP, in r²SCAN+rVV10 without spin, then relaxed each glass's atoms and volume at 0 K. The melts were cooled under a load, which was chosen to bring six trial glasses near their measured densities. So fast a quench leaves more disorder than a real glass has, and the composition may really crystallise or unmix.", "cell": "Number 2 of 6. One cell's values scatter about the glass's.", "atoms_in_the_cell": {"Ge": 17, "Sb": 28, "Se": 6, "Te": 51}, "structure": {"method": "A learned potential's quench, last relaxed in r²SCAN+rVV10 by our DFT code.", "cubic_cell_side_angstrom": 15.082, "positions_angstrom": {"Ge": [[4.9, 6.64, 5.32], [3.9, 2.98, 0.27], [14.85, 4.95, 9.67], [5.02, 11.74, 11.56], [13.25, 8.94, 10.31], [4.9, 0.53, 3.49], [13.09, 10.73, 0.28], [10.14, 7.1, 3.47], [5.32, 10.11, 1.68], [4.85, 2.01, 7.76], [4.72, 6.49, 0.97], [5.52, 12.35, 13.98], [8.47, 14.09, 12.79], [2.1, 12.35, 11.32], [12.41, 6.87, 0.09], [0.59, 8.26, 14.86], [1.02, 1.94, 5.15]], "Sb": [[10.46, 10.66, 8.52], [11.54, 1.04, 2.01], [1.48, 5.56, 5.79], [10.29, 7.03, 8.51], [0.93, 8.86, 10.46], [1.92, 13.12, 3.87], [6.12, 1.89, 11.75], [2.13, 0.86, 10.75], [6.09, 5.57, 13.96], [11.89, 3.94, 1.54], [2.25, 9.82, 6.71], [13.34, 3.6, 7.49], [6.36, 8.72, 9.21], [3.79, 5.16, 10.56], [8.16, 9.09, 12.86], [8.18, 8.77, 4.25], [1.52, 14.0, 8.38], [13.8, 3.75, 12.97], [14.39, 0.01, 14.1], [8.02, 13.77, 8.65], [8.79, 14.15, 4.51], [14.18, 8.65, 3.22], [6.62, 2.58, 4.13], [11.44, 4.21, 5.33], [9.88, 11.85, 3.04], [5.33, 12.63, 6.17], [13.07, 14.04, 5.18], [9.5, 4.35, 7.58]], "Se": [[11.8, 6.83, 5.2], [13.42, 8.73, 13.75], [7.59, 11.66, 7.03], [0.26, 10.27, 1.46], [3.9, 8.6, 0.38], [14.47, 6.64, 1.58]], "Te": [[3.54, 11.77, 8.5], [3.1, 2.97, 12.82], [7.35, 1.24, 6.55], [6.26, 14.87, 14.15], [6.18, 3.74, 9.4], [6.53, 3.21, 0.37], [1.82, 7.8, 4.1], [12.41, 12.81, 2.52], [14.79, 2.94, 0.35], [12.99, 9.72, 7.77], [11.23, 2.83, 9.19], [6.34, 6.47, 3.02], [8.4, 6.92, 14.73], [2.11, 14.29, 13.2], [10.8, 13.49, 8.45], [14.92, 0.2, 3.34], [14.65, 4.11, 4.25], [14.52, 0.93, 7.22], [8.17, 6.91, 10.47], [3.66, 12.03, 0.65], [4.83, 15.05, 10.14], [1.1, 6.41, 11.76], [11.29, 10.36, 11.3], [2.68, 4.97, 1.44], [7.48, 10.95, 0.02], [8.79, 0.45, 2.05], [3.26, 15.01, 5.56], [10.6, 10.2, 5.21], [11.09, 0.91, 5.2], [7.71, 12.06, 11.03], [5.4, 9.01, 12.03], [10.91, 13.01, 13.52], [11.18, 8.72, 1.66], [14.86, 6.79, 7.67], [13.77, 12.34, 13.3], [6.17, 13.29, 3.21], [1.77, 10.18, 12.83], [2.2, 3.54, 8.87], [7.4, 7.2, 6.46], [11.07, 3.87, 13.89], [14.8, 12.64, 10.02], [9.31, 4.76, 2.58], [12.27, 6.46, 10.51], [4.22, 10.42, 4.78], [4.04, 7.28, 8.49], [13.98, 1.23, 11.58], [8.76, 0.97, 11.02], [0.32, 11.7, 5.68], [4.47, 3.87, 5.5], [11.23, 0.7, 14.17], [3.16, 0.8, 1.51]]}}, "density": {"method": "The volume that VASP's r²SCAN+rVV10 gave after the learned potential's quench.", "known_error": "It was about 4% under the measured density in 32 chalcogenide glasses and films.", "g_per_cm3": 5.63}, "thermal_conductivity": {"method": "Calculated by the harmonic theory of Allen and Feldman, in r²SCAN+rVV10 without spin, by our plane-wave PAW DFT code. That relaxed the cell's atoms again at its volume, to 0.003 eV/Å, and found its force constants by perturbation theory, at 300 eV and Γ. They were interpolated to 4×4×4 wavevectors. The long-ranged forces of the Born charges are left out in this cell, where the filled and empty levels at that k-point, which may be a defect's, lie within 0.5 eV, and the levels there are smeared by 0.05 eV. A mode's diffusivity sums its couplings to the others by the heat flux, and we gave that sum's delta function a Gaussian's standard deviation of 0.27 meV, which is four spacings of the lower half of the modes. The modes have Bose–Einstein statistics, and the structure is frozen at every temperature. Anharmonicity, the long free paths of sound waves, any electrons' heat and a film's interfaces are left out.", "known_error": "It usually reads low, and it failed its check on changes. For about 35 chalcogenide glasses and films at room temperature, it gave a median of about 0.75 of the measured value, and 0.6 to 1.15 for eight in ten. Most bulk selenides read about 0.7, as did Ge₂Sb₂Te₅, the best-measured film, while one laboratory's films and two Te-rich glasses mostly read high. It followed the changes among bulk Ge–Ga–Se glasses, but among like tellurides it did worse than assuming none. Other temperatures are unchecked, and many such glasses soften or crystallise below 600 K.", "at_300_k_w_per_m_k": 0.142, "along_x_y_and_z_at_300_k_w_per_m_k": [0.142, 0.153, 0.131], "by_temperature_w_per_m_k": {"100 K": 0.134, "150 K": 0.139, "200 K": 0.141, "250 K": 0.141, "300 K": 0.142, "400 K": 0.142, "500 K": 0.143, "600 K": 0.143}}, "notes_on_the_results": {"remarks": ["5 of the 6 melts showed Bragg peaks at first, and ended amorphous only when cooled again, faster."]}, "run_times": ["r²SCAN+rVV10 relaxation, perturbation theory and Allen–Feldman sums in our DFT code (102 atoms): 3,255 s on 16 vCPUs (AMD EPYC)."]}